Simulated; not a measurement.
{"formula": "PtAlCrO6", "space_group": "P4_2nm", "property": "band gap", "method": {"name": "HSE06, without phonons or spin–orbit coupling", "program": "dft", "known_error": "In our tests HSE06 and r²SCAN disagreed on which magnets are half-metals, as on Co₂MnSi and Co₂FeSi, and we have no test of one spin's gap against measurement."}, "notes": ["HSE06 exaggerates a metal's splitting of the spins, and can make a half-metal of one that really has no such gap, or no moments.", "The calculation keeps the crystal's symmetry, so it could miss a gap that needs orbitals or charges to order, or atoms to pair.", "Spin–orbit coupling, which is left out, can open a gap in a partly filled 4d or 5d shell.", "The remaining notes are on the crystal's structure and ground state.", "Without a U, r²SCAN can turn an insulating oxide or halide with moments into a metal.", "r²SCAN can give a metal moments that are too large, or that the real one lacks, and can choose the wrong order."], "structure": {"cell": {"a": 4.428, "c": 8.872}, "sites": [["Pt", "2a", 0, 0, 0], ["Al", "2a", 0, 0, 0.3329], ["Cr", "2a", 0, 0, 0.6645], ["O", "4c", 0.1883, 0.1883, 0.499], ["O", "4c", 0.1996, 0.1996, 0.173], ["O", "4c", 0.1983, 0.1983, 0.8255]], "relaxed_in": "r²SCAN", "starting_structure": "a calculated one from the Alexandria database"}, "values": {"band_gap_eV": 0.0, "gap_of_one_spin_eV": 3.15}, "ground_state": {"method": "r²SCAN", "program": "dft", "energy_above_hull_meV_per_atom": 21, "band_gap_eV": 0.0, "band_gap_with_spin_orbit_eV": 0.0, "magnetic_order": "ferromagnetic"}, "notes_on_the_results": {"notes": ["The bands touch, cross or nearly do, so any gap is under 0.05 eV.", "The band edges aren't followed once the gap has closed, so how far the bands overlap or have crossed is unknown.", "It is a half-metal in HSE06: the minority spin has a gap of 3.15 eV, with the Fermi level about 0.8 eV above the gap's lower edge.", "In r²SCAN it is a half-metal too."]}, "run_times": {"this_property": ["HSE06 single point with band energies (18 atoms, 108 k-points, bands at 10 k-points, spin-polarised): 1.9 min on 16 vCPUs (AMD EPYC).", "PBEsol+U single point, 6 runs (18 atoms, 16 k-points, spin-polarised): 11 to 17 s each on 4 vCPUs (AMD EPYC), summing to 79 s.", "PBEsol+U search for the lowest filling of the orbitals (18 atoms, 16 k-points, spin-polarised, light settings): 43 s on 4 vCPUs (AMD EPYC).", "HSE06 single point with band energies (18 atoms, 108 k-points, bands at 10 k-points, spin-polarised): 6.5 min on 16 vCPUs (AMD EPYC).", "Together these used 2.4 vCPU-hours."]}}